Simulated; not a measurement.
{"formula": "ScHf4In", "space_group": "Cmmm", "property": "relaxed structure and formation energy", "method": {"name": "r²SCAN", "program": "dft", "known_error": "On alloys and other crystals with few anions or none in our tests, it missed measured formation enthalpies by 0.05 eV per atom and volumes by 1.5% on average. Its competing phases and elements may have used any of our builds. Put on one zero, their energies agreed within 0.13 meV per atom in nine of ten, but about one magnetic run in fifty ended in another state."}, "notes": ["A learned potential took the relaxation's first steps, and DFT finished it. No distortion of lower symmetry was looked for, except any that an order of spins or orbitals brings, so the crystal may be unstable against one.", "The values with spin–orbit coupling rest on a further run, with no atom moved and the spins started along c. All the others leave it out.", "The hull is built from a list of measured and predicted phases of these elements, in the same method. Most of those were relaxed by a learned potential and then loosely by DFT, which in a few left the potential's cell as it was.", "In our tests the cohesive energies of 22 transition metals missed by 0.4 eV per atom on average, and a compound carries its elements' errors in proportion.", "The states at the Fermi level are averaged over about 0.1 eV.", "A label such as Hf1 counts that element's sites, in the structure's order.", "The formation energy is relative to hcp Sc (ferromagnetic in r²SCAN, unlike the real metal; the moments lower that metal by about 40 meV per Sc atom), hcp Hf and tetragonal In.", "Our list of phases has no other structure of this formula, so none was compared."], "caution": "Some of these results are doubtful; see the notes after them.", "structure": {"cell": {"a": 4.409, "b": 14.132, "c": 4.326}, "sites": [["Sc", "2a", 0, 0, 0], ["Hf", "4i", 0, 0.3279, 0], ["Hf", "4j", 0, 0.1757, 0.5], ["In", "2c", 0.5, 0, 0.5]], "relaxed_in": "r²SCAN", "before_relaxation": {"source": "a calculated one from the Alexandria database", "space_group": "Cmmm", "cell": {"a": 4.421, "b": 14.044, "c": 4.357}, "sites": [["Sc", "2a", 0, 0, 0], ["Hf", "4i", 0, 0.3279, 0], ["Hf", "4j", 0, 0.1748, 0.5], ["In", "2c", 0.5, 0, 0.5]]}}, "values": {"formation_energy_eV_per_atom": -0.15, "energy_above_hull_meV_per_atom": 35, "cohesive_energy_eV_per_atom": 5.46, "band_gap_eV": 0.0, "states_at_fermi_level_per_eV_per_atom": 0.83, "unenhanced_sommerfeld_coefficient_mJ_per_K2_per_mol_of_atoms": 1.96, "density_g_per_cm3": 10.76, "volume_Å3_per_atom": 22.46, "magnetic_order": "ferromagnetic", "kind_of_order_is_decided_in_this_method": false, "net_moment_μB_per_formula_unit": 0.46, "formation_energy_with_spin_orbit_eV_per_atom": -0.151, "band_gap_with_spin_orbit_eV": 0.0, "states_at_fermi_level_with_spin_orbit_per_eV_per_atom": 0.86, "dimensions_of_bonding": 3, "is_polar": false, "nearest_neighbours_Å": {"Hf–Hf": 3.04, "Sc–In": 3.09}, "neighbours": {"Sc": "4 In at 3.09 Å and 8 Hf (4 at 3.28 and 4 at 3.29 Å) [cuboctahedron]", "Hf1": "8 Hf (2 at 3.05, 4 at 3.09 and 2 at 3.12 Å), 2 In at 3.26 Å and 2 Sc at 3.28 Å [cuboctahedron]", "Hf2": "8 Hf (2 at 3.04, 2 at 3.05 and 4 at 3.09 Å), 2 Sc at 3.29 Å and 2 In at 3.32 Å [cuboctahedron]", "In": "4 Sc at 3.09 Å and 8 Hf (4 at 3.26 and 4 at 3.32 Å) [cuboctahedron]"}, "lowest_mixture_of_other_formulas": [{"formula": "Hf", "share_of_atoms": 0.667}, {"formula": "ScIn", "space_group": "P4/mmm", "share_of_atoms": 0.333, "formation_energy_eV_per_atom": -0.556, "structure_is_from": "the Materials Project"}], "energy_above_that_mixture_meV_per_atom": 35}, "notes_on_the_results": {"notes": ["The magnetic order is undecided, since the lowest states are too close to rank with confidence. DFT often gives a metal weak moments that the real one lacks, so this one's may not be real."]}, "run_times": {"relaxation_and_ground_state": ["The learned potential PET-MAD, first guess at the structure, which DFT may not use (6 atoms): 9 s on 4 vCPUs (Intel Xeon).", "r²SCAN single point, 21 runs: from 10 s (6 atoms, 240 k-points, light settings) to 1.8 min (12 atoms, 120 k-points, spin-polarised, light settings) on 4 vCPUs (AMD EPYC), summing to 11 min.", "r²SCAN single point, 2 runs (12 atoms, spin-polarised, light settings): 18 s (144 k-points) and 19 s (120 k-points) on 16 vCPUs.", "r²SCAN relaxation, 4 runs (6 atoms): from 13 s (672 k-points, 4 steps) to 50 s (672 k-points, spin-polarised, 5 steps) on 16 vCPUs (AMD EPYC), summing to 2.3 min.", "r²SCAN single point with band energies (6 atoms, 672 k-points, bands at 286 k-points, spin-polarised): 35 s on 16 vCPUs (AMD EPYC).", "r²SCAN single point with density of states (6 atoms, 189 k-points, 1,512-point k-mesh for the density of states, spin-polarised): 19 s on 16 vCPUs (AMD EPYC).", "r²SCAN+SOC single point with density of states (6 atoms, 189 k-points, 1,512-point k-mesh for the density of states): 39 s on 16 vCPUs (AMD EPYC).", "Together these used 2.0 vCPU-hours."]}}